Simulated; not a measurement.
{"formula": "Pd4CuSb2", "space_group": "P4/mmm", "property": "plasma frequency and Fermi velocity", "method": {"name": "r²SCAN", "program": "The DFT code and BoltzTraP2 26.3.1", "known_error": "In our tests on 28 metals, its plasma frequencies missed the measured ones by 13% in the median and were mostly too high, most of all in the magnets Fe and FeSn, at 1.7 and 2.6 times the measured."}, "notes": ["BoltzTraP2 interpolated the bands from 7161 irreducible k-points. The sums over the Fermi surface are at 300 K, without spin–orbit coupling. The plasma frequency is Drude's, unscreened. All electrons are taken to have one mean free path λ, which isn't calculated. Correlations that make electrons heavier are left out."], "structure": {"cell": {"a": 4.439, "c": 6.167}, "sites": [["Pd", "4i", 0, 0.5, 0.2486], ["Cu", "1a", 0, 0, 0], ["Sb", "1b", 0, 0, 0.5], ["Sb", "1c", 0.5, 0.5, 0]], "relaxed_in": "r²SCAN", "starting_structure": "a calculated one from the Alexandria database"}, "values": {"plasma_frequency_eV": 6.51, "rms_fermi_velocity_1e5_m_per_s": 7.81, "resistivity_times_mean_free_path_1e-16_ohm_m2": 9.24, "lowest_plasma_frequency_eV": 5.97, "highest_plasma_frequency_eV": 6.76, "resistivity_times_mean_free_path_along_best_axis_1e-16_ohm_m2": 8.69, "resistivity_times_mean_free_path_along_worst_axis_1e-16_ohm_m2": 10.6}, "ground_state": {"method": "r²SCAN", "program": "dft", "energy_above_hull_meV_per_atom": 59, "magnetic_order": "none"}, "notes_on_the_results": {"notes": ["The plasma frequency is 6.76 eV in the ab plane and 5.97 along c, with a root mean square of 6.51. On their own k-mesh, these sums have 0.46 states per eV and atom at the Fermi level.", "The resistivity times λ is 8.69 × 10⁻¹⁶ Ω m² in the ab plane and 10.6 along c, with a harmonic mean of 9.24."]}, "run_times": {"this_property": ["r²SCAN single point with band energies, 2 runs (7 atoms, 392 k-points): 12 s (bands at 72 k-points) and 18 s (bands at 168 k-points) on 4 vCPUs (AMD EPYC).", "r²SCAN single point with band energies, 15 runs (7 atoms, 392 k-points): from 7 s (bands at 396 k-points) to 19 s (bands at 1,193 k-points) on 16 vCPUs (AMD EPYC), summing to 3.8 min.", "BoltzTraP2, band interpolation and Boltzmann transport, 5 runs (7 atoms, 6 bands): from 9 s (396 irreducible k-points) to 56 s (2,640 irreducible k-points) on 4 vCPUs (AMD EPYC), summing to 1.7 min.", "BoltzTraP2, band interpolation and Boltzmann transport (7 atoms, 6 bands, 7,161 irreducible k-points): 4.2 min on 32 vCPUs (Intel Xeon).", "Together these used 3.4 vCPU-hours."]}}